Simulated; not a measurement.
{"formula": "CsRbNbF6", "space_group": "P-31c", "property": "effective masses", "method": {"name": "r²SCAN without spin–orbit coupling or phonons, as the bare bands' conductivity masses, averaged over each edge's carriers at 300 K", "program": "The DFT code and BoltzTraP2 26.3.1"}, "notes": ["A carrier's mass is the harmonic mean over directions.", "The distance to the next band is the least at one k-point, among the states within 0.1 eV of the edge.", "A density-of-states mass is that of one band with both spins which would hold as many carriers.", "The moments are held in their order, which a real crystal may have lost at 300 K. Another order, even of nearly the same energy, can halve or double a heavy mass.", "Values are capped at 50 mₑ. A heavier mass is only rough, and the interpolation's noise can make it far too light.", "The remaining notes are on the crystal's structure and ground state.", "r²SCAN can choose the wrong magnetic order, or give one to a crystal that really has none."], "caution": "Some of these results are doubtful; see the notes after them.", "structure": {"cell": {"a": 6.942, "c": 9.108}, "sites": [["Cs", "2b", 0, 0, 0], ["Rb", "2c", "1/3", "2/3", 0.25], ["Nb", "2d", "2/3", "1/3", 0.25], ["F", "12i", 0.0871, 0.4223, 0.6376]], "relaxed_in": "r²SCAN", "starting_structure": "a calculated one from the Alexandria database"}, "values": {"electron_mass_mₑ": "over 50", "electron_masses_by_direction_mₑ": {"in the ab plane": "over 50", "along c": "over 50"}, "electron_density_of_states_mass_mₑ": 32, "effective_density_of_conduction_states_at_300_K_per_cm3": 4.6e+21, "conduction_bottom_at": "Γ", "distance_to_the_next_conduction_band_of_its_spin_eV": 0.0, "distance_to_the_conduction_bottom_of_the_other_spin_eV": 0.43, "hole_mass_mₑ": "over 50", "hole_masses_by_direction_mₑ": {"in the ab plane": 49, "along c": "over 50"}, "hole_density_of_states_mass_mₑ": 24, "effective_density_of_valence_states_at_300_K_per_cm3": 2.9e+21, "valence_top_at": "H", "distance_to_the_next_valence_band_of_its_spin_eV": 0.0, "distance_to_the_valence_top_of_the_other_spin_eV": "over 3"}, "ground_state": {"method": "r²SCAN", "program": "dft", "energy_above_hull_meV_per_atom": 41, "magnetic_order": "ferromagnetic", "kind_of_order_is_decided_in_this_method": false}, "notes_on_the_results": {"notes": ["Electrons, whose edge lies at Γ: 250 mₑ in the ab plane and 230 along c, with a harmonic mean of 240. Their density-of-states mass, that of one band with both spins which would hold as many carriers as all their valleys do, is 32.3 mₑ. Two bands of one spin meet at the edge, to within 5 meV. The other spin's edge lies about 0.43 eV higher.", "Holes, whose edge lies at H: 49.3 mₑ in the ab plane and 920 along c, with a harmonic mean of 72. Their density-of-states mass, that of one band with both spins which would hold as many carriers as all their valleys do, is 23.7 mₑ. Two bands of one spin meet at the edge, to within 5 meV. The other spin's edge lies about 5.36 eV lower.", "The gap of these bands, 0.98 eV, is well under HSE06's, 2.49, so their edges may be other states than the real ones, or have other shapes.", "The interpolation failed our checks on a uniform k-mesh of 180 points, so these masses are from one of 375, with any finer points near the band edges.", "A check of the slopes at some points suggests that the interpolation makes the electrons about 9% too heavy.", "The remaining notes are on the crystal's structure and ground state.", "The magnetic order is undecided, since the lowest states are too close to rank with confidence.", "Without a U, the gap in r²SCAN of a compound with moments on an open d shell can be several times too narrow."], "on_the_method": {"known_error": "We have no test on magnets or on bands as narrow as its electrons' and holes', whose masses depend strongly on the functional, and whose real carriers often hop as small polarons."}}, "run_times": {"this_property": ["r²SCAN single point with band energies, 9 runs (18 atoms, 108 k-points, spin-polarised): from 8 s (bands at 27 k-points) to 95 s (bands at 320 k-points) on 16 vCPUs, summing to 5.9 min.", "BoltzTraP2, band interpolation and Boltzmann transport, 2 runs (18 atoms, 10 bands): 3 s (54 irreducible k-points) and 5 s (27 irreducible k-points) on 4 vCPUs (AMD EPYC).", "Together these used 94 vCPU-minutes."]}}